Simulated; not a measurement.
{"formula": "RbAgSe4", "space_group": "P2_12_12_1", "property": "point defect", "of": {"defect": "N on Se's site", "site": ["Se", "4a", 0.135, 0.3626, 0.8168]}, "method": {"name": "HSE06 supercell at one k-point, with the atoms held where r²SCAN+rVV10 left them after a search in PBEsol, and corrected for its size", "program": "VASP 6.6.1, with our DFT code for the band gap and the permittivities, and pydefect 0.10.1 for the correction"}, "notes": ["Only the nearest neighbours are listed, so longer bonds may be left out.", "The remaining notes are on the crystal's structure and ground state.", "r²SCAN+rVV10 puts Cu's and Ag's filled d levels too high, so such a compound's gap is typically 0.6 to 1.1 eV too narrow, and can close."], "caution": "Some of these results are doubtful; see the notes after them.", "values": {"host_band_gap_eV": 1.95, "stable_charges": [1, 0, -1], "transition_levels": [{"charges": "+1/0", "above_valence_band_eV": 0.29, "below_conduction_band_eV": 1.65}, {"charges": "0/-1", "above_valence_band_eV": 1.25, "below_conduction_band_eV": 0.69}]}, "structure": {"cell": {"a": 5.765, "b": 8.852, "c": 13.274}, "sites": [["Rb", "4a", 0.1654, 0.055, 0.3388], ["Ag", "4a", 0.0353, 0.1349, 0.0661], ["Se", "4a", 0.0873, 0.5799, 0.9227], ["Se", "4a", 0.1301, 0.6825, 0.6153], ["Se", "4a", 0.135, 0.3626, 0.8168], ["Se", "4a", 0.1917, 0.8617, 0.1034]], "relaxed_in": "r²SCAN+rVV10", "starting_structure": "a measured one from the Crystallography Open Database"}, "ground_state": {"method": "r²SCAN+rVV10", "program": "our DFT code", "energy_above_hull_meV_per_atom": 0, "magnetic_order": "none"}, "notes_on_the_results": {"notes": ["Charges from +1 to −1 were calculated, in a supercell of 48 atoms whose images lie 10.6 Å apart. There, at one mean-value k-point, away from Γ, VASP relaxed eleven defect structures with PBEsol, and then, with r²SCAN+rVV10, the best at each charge that the defect held. A relaxation stops, often at its first step in the second functional, once it is predicted to gain under 4 meV more in the first or 8 meV in the second, and that gain is counted. One that runs out of steps may have up to 50 meV left. The size correction (after Kumagai and Oba) uses a static permittivity of 8.6 to 9.8 by axis. Of three sites it is on the one that is lowest at a charge of −1, by 0.65 and 0.73 eV in PBEsol. Its other charges were started only there, and on another site its levels may differ. Of the four sites that Se has, only three were calculated.", "VASP then ran HSE06 on three of the defect's structures and on the perfect cell, with the atoms held. Those are the states that were stable in r²SCAN or might become so, and the hybrid hasn't tested any other charge. The valence-band top is the perfect cell's highest level, moved by r²SCAN's step from its k-point to the true top, and the gap of 1.9 eV is HSE06's by our DFT code.", "As the Fermi level rises through the gap, the defect's charge goes from +1 to 0, then −1. (+1/0) lies 0.29 eV above the valence-band top and 1.65 eV below the conduction-band bottom. (0/−1) lies 1.25 eV above the valence-band top and 0.69 eV below the conduction-band bottom.", "Counting from the valence-band top, the study from r²SCAN+rVV10's energies, in the same gap, has (+1/0) at 0.36 eV; (0/−1) at 1.11 eV.", "At a charge of −1, it has 2 Se at 1.83 to 1.94 Å and 1 Ag at 2.48 Å, where Se had 2 Se at 2.39 Å and 1 Ag at 2.78 Å, and lies 0.4 Å off the site. At a charge of 0, with one unpaired electron and 58% of the atoms' spin on one N, it has 2 Se at 1.85 Å and 1 Ag at 2.39 Å, where Se had 2 Se at 2.39 Å and 1 Ag at 2.78 Å, and lies 0.7 Å off the site. At a charge of +1, it has 2 Se at 1.78 to 1.82 Å and 1 Ag at 2.46 Å, where Se had 2 Se at 2.39 Å and 1 Ag at 2.78 Å, and lies 0.9 Å off the site.", "At a charge of +1, HSE06 leaves a force of 0.7 eV/Å, net of any in the perfect cell, on an atom, so that state might gain up to some tenths of an eV by relaxing."], "on_the_method": {"known_error": "Only two deep acceptors' levels were checked, which were 0.06 and 0.13 eV deeper than measured."}}, "run_times": {"this_property": ["Our DFT code, r²SCAN single point (24 atoms, 16 k-points): 30 s on 4 vCPUs (AMD EPYC).", "Our DFT code, r²SCAN single point (24 atoms, 60 k-points): 22 s on 16 vCPUs (AMD EPYC).", "Our DFT code, r²SCAN single point with band energies, 2 runs (24 atoms, 16 k-points): 21 s (bands at 21 k-points) and 38 s (bands at 43 k-points) on 16 vCPUs (AMD EPYC).", "Our DFT code, r²SCAN single point with band energies, 2 runs (24 atoms): 36 s (16 k-points, bands at 6 k-points) and 49 s (32 k-points, bands at 4 k-points) on 4 vCPUs (AMD EPYC).", "Our DFT code, HSE06 single point with band energies (24 atoms, 16 k-points, bands at 3 k-points): 4.8 min on 32 vCPUs (AMD EPYC).", "Our DFT code, r²SCAN DFPT Γ-point phonons, permittivity and Born charges with their ground state (24 atoms, 36 k-points, further k-points of its own for the field's response): 6.9 min on 16 vCPUs (AMD EPYC).", "pydefect, finite-size charge corrections, 12 runs: 2 s each on 4 vCPUs, summing to 24 s.", "Its runs, timed or not, include those on the perfect crystal, and the semilocal search for the defect's structures."]}}